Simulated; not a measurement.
{"formula": "Mn2Fe", "space_group": "Cmcm", "property": "Bader charges", "method": {"name": "r²SCAN, with Bader's analysis of the density", "program": "our DFT code", "known_error": "In our tests on over 100 crystals, our DFT code's and VASP's mean charges of an element differed by 0.01 e in the median, and by about 0.3 e at most, in perchlorates, where our DFT code's match a calculation with all the electrons."}, "notes": ["Sites are numbered by element in the order of the structure's list, and are given only where an element's atoms differ by 0.05 e or more.", "A Bader charge is not an oxidation state: in a salt it's usually smaller, and in an alloy it also counts how the atoms share the space.", "Our own script averages the atoms' charges, and gives any maximum of the density on a bond between two like atoms of a non-metal or metalloid to those atoms.", "Electrons between the atoms, as in an electride, count as an atom's unless the density has a maximum there.", "The remaining notes are on the crystal's structure and ground state.", "r²SCAN puts the magnetic metals Cr, Fe and Co too low in energy beside many of their compounds, so one that has been made can seem unstable, most of all where that element is among its competing phases.", "r²SCAN can give a metal moments that are too large, or that the real one lacks, and can choose the wrong order.", "r²SCAN's large moments on Mn made several metals' volumes over 5% too large in our tests."], "caution": "The crystal's structure or ground state is in some doubt; see the notes after the results.", "structure": {"cell": {"a": 4.215, "b": 12.135, "c": 3.041}, "sites": [["Mn", "4c", 0, 0.0843, 0.25], ["Mn", "4c", 0, 0.7486, 0.25], ["Fe", "4c", 0, 0.422, 0.25]], "relaxed_in": "r²SCAN", "starting_structure": "a calculated one from the Alexandria database"}, "values": {"mean_charges_e": {"Mn": 0.11, "Fe": -0.22}, "charges_of_unlike_sites_e": {"Mn1": 0.14, "Mn2": 0.08}, "mean_basin_volumes_Å3": {"Mn": 12.8, "Fe": 13.2}}, "ground_state": {"method": "r²SCAN", "program": "our DFT code", "energy_above_hull_meV_per_atom": 39, "magnetic_order": "antiferromagnetic"}, "notes_on_the_results": {"notes": ["The remaining notes are on the crystal's structure and ground state.", "The crystal's relaxation moved far from the starting structure.", "In its magnetic order, a distortion strains the crystal by up to 0.3% and shifts atoms by up to 0.06 Å, which is averaged out in the structure that is given."]}, "run_times": {"this_property": ["Our DFT code, r²SCAN single point with Bader charges (12 atoms, 528 k-points, spin-polarised): 71 s on 16 vCPUs (Intel Xeon)."]}}